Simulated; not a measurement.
{"formula": "Cs4Au3Tl", "space_group": "Pmm2", "property": "Bader charges", "method": {"name": "r²SCAN, with Bader's analysis of the density", "program": "our DFT code", "known_error": "In our tests on over 100 crystals, our DFT code's and VASP's mean charges of an element differed by 0.01 e in the median, and by about 0.3 e at most, in perchlorates, where our DFT code's match a calculation with all the electrons."}, "notes": ["Sites are numbered by element in the order of the structure's list, and are given only where an element's atoms differ by 0.05 e or more.", "A Bader charge is not an oxidation state: in a salt it's usually smaller, and in an alloy it also counts how the atoms share the space.", "Our own script averages the atoms' charges, and gives any maximum of the density on a bond between two like atoms of a non-metal or metalloid to those atoms.", "Electrons between the atoms, as in an electride, count as an atom's unless the density has a maximum there.", "The values leave out spin–orbit coupling."], "values": {"mean_charges_e": {"Cs": 0.7, "Au": -0.82, "Tl": -0.33}, "charges_of_unlike_sites_e": {"Cs1": 0.65, "Cs2": 0.73, "Cs3": 0.69, "Cs4": 0.71, "Au1": -0.77, "Au2": -0.89, "Au3": -0.78}, "mean_basin_volumes_Å3": {"Cs": 43.5, "Au": 42.1, "Tl": 45.9}}, "structure": {"cell": {"a": 4.992, "b": 5.196, "c": 13.383}, "sites": [["Cs", "1a", 0, 0, 0], ["Cs", "1b", 0, 0.5, 0.4789], ["Cs", "1c", 0.5, 0, 0.6787], ["Cs", "1d", 0.5, 0.5, 0.2172], ["Au", "1a", 0, 0, 0.2886], ["Au", "1b", 0, 0.5, 0.7902], ["Au", "1c", 0.5, 0, 0.4041], ["Tl", "1d", 0.5, 0.5, 0.892]], "relaxed_in": "r²SCAN", "starting_structure": "a calculated one from the Alexandria database"}, "ground_state": {"method": "r²SCAN", "program": "our DFT code", "energy_above_hull_meV_per_atom": 47, "magnetic_order": "none"}, "notes_on_the_results": {"notes": ["The remaining notes are on the crystal's structure and ground state.", "Spin–orbit coupling takes the ground state's density of states at the Fermi level from 0.38 to 0.30 per eV per atom."]}, "run_times": {"this_property": ["Our DFT code, r²SCAN single point with Bader charges (8 atoms, 240 k-points): 66 s on 4 vCPUs (Intel Xeon)."]}}